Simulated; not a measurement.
{"formula": "Pd4Pt4Ag", "space_group": "I4/mmm", "property": "orbital make-up of the electronic states", "method": {"name": "r²SCAN, with Löwdin's projections of the states", "program": "our DFT code", "known_error": "In our tests on 61 crystals, our DFT code and VASP agreed within 0.05 eV on a centre and 1 point on a share nine times in ten, but another choice of orbitals often changes a share by 10 to 60% of itself, and typically moves a centre by 0.1 eV, or by 0.3 for an early metal's d and 0.7 for a metal's p."}, "notes": ["Our DFT code projects the states on free atoms' orbitals, made orthogonal by Löwdin's method, and our own script averages over energy, so counts and shares are approximate.", "A shell's centre is the mean energy of the middle 80% of its filled states, over all its element's atoms, and its marks are the means around their 10% and 90% points. Its count includes its share of the bonds, so a formally empty shell has one too.", "Energies are from the Fermi level, and states are counted down to −12 eV. A shell may have gaps between its marks, so its centre is a mean and needn't be a level. Weight in a distant band can pull a mark far out, and the centre too.", "Densities of states are of both spins, and are converged to about 5%, except beside narrow peaks and in dips. Those at the Fermi level are averaged over about 0.1 eV, so beside a steep edge they take in its tail.", "The rest of the states lies in shells that aren't named, such as most elements' outer s, or in no orbital, as between the atoms. Most metals' empty p shells aren't projected on, so their neighbours' counts and shares take in part of that weight.", "These states are calculated without spin–orbit coupling, which would split Pt 5d."], "structure": {"cell": {"a": 8.409, "c": 3.885}, "sites": [["Pd", "8h", 0.3327, 0.3327, 0], ["Pt", "8i", 0.3349, 0, 0], ["Ag", "2a", 0, 0, 0]], "relaxed_in": "r²SCAN", "starting_structure": "a calculated one from the Alexandria database"}, "values": {"filled_shells": {"Pd 4d": {"electrons_per_atom": 9.3, "centre_eV": -2.55, "lower_mark_eV": -5.0, "upper_mark_eV": -0.5}, "Pt 5d": {"electrons_per_atom": 9.0, "centre_eV": -3.03, "lower_mark_eV": -5.5, "upper_mark_eV": -0.5}, "Ag 4d": {"electrons_per_atom": 9.8, "centre_eV": -4.18, "lower_mark_eV": -5.5, "upper_mark_eV": -1.7}}, "states_at_the_fermi_level_per_eV_per_atom": 1.4, "mean_states_per_eV_per_atom_in_ranges_from_the_fermi_level": {"−1.5 to 0 eV": 1.56, "−0.3 to 0 eV": 1.75, "0 to 0.3 eV": 1.02, "0 to 1.5 eV": 0.47}, "shares_at_the_fermi_level_percent": {"Pt 5d": 52, "Pd 4d": 41, "Ag 4d": 2, "the rest": 5}, "states_at_the_fermi_level_per_eV_per_atom_of_its_element": {"Pd 4d": 1.28, "Pt 5d": 1.65, "Ag 4d": 0.21}}, "ground_state": {"method": "r²SCAN", "program": "our DFT code", "energy_above_hull_meV_per_atom": 31, "magnetic_order": "none"}, "notes_on_the_results": {"notes": ["Within 1.5 eV of the Fermi level the density of states, per eV and atom and averaged over about 0.1 eV, is highest (2.13) at −0.35 eV. Within 1.5 eV of the Fermi level it is lowest (0.25) at +1.25 eV."]}, "run_times": {"this_property": ["Our DFT code, r²SCAN single point with density of states (9 atoms, 10×10×10 k-mesh, 19×19×19 k-mesh for the density of states): 33 s on 16 vCPUs (AMD EPYC)."]}}